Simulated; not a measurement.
{"material": "amorphous Ta₂O₅", "defect": "Be in place of Ta", "method": "These results are calculated by density functional theory, in the hybrid HSE06 unless a key names another functional. The film is modelled by 6 periodic cells, with no surface, which were chosen from 8 for a low energy and a wide gap. First the learned potential PET-MAD-S 1.6 quenched them from the melt at about 70 K/ps, with springs to keep hot anions from pairing. r²SCAN then aged each by keeping whichever of over 100 local disturbances lowered it, and r²SCAN+rVV10 relaxed it to zero stress. Plain r²SCAN then relaxed its atoms once more. Each site is a random Ta atom of a cell. The film only relaxes about the defect, and isn't melted or annealed with it, so an impurity that was there during growth may be bonded otherwise. Our plane-wave PAW DFT code relaxed each charge at fixed volume and spin, first in r²SCAN (500 eV) from distorted starts and from the neighbouring charges' structures, and then in HSE06 (450 eV) from the best of those, at Γ. Spin–orbit coupling and zero-point motion are left out. Charged cells have Kumagai and Oba's correction, and vertical levels that of Gake et al., both in our own code, with the film's dielectric constants from perturbation theory in r²SCAN, at Γ in one to three of its cells.", "known_error": "In our tests, mostly on vacancies, H and main-group guests in oxides and nitrides, a site's thermodynamic level in HSE06 moved by 0.05 eV in VASP at the same structures (root mean square), by 0.2 in a cell four times as large, and by 0.2 with 60% more starts, which moved a mean of six sites by 0.1. Most hardly moved, and a few by 1 eV or more. Those starts moved HSE06's vertical levels by 0.4 eV, and formation energies in both HSE06 and r²SCAN by 0.2, apart from two sites in Si₃N₄. Where we compared them, HSE06's gaps of such cells lay from about 1.5 eV under measured ones (SiO₂ and AlN) to about 1 over (Nb₂O₅), so whether a level near an edge is in a real film's gap isn't settled.", "check_against_measurements": "In HSE06, eleven vertical levels in amorphous oxides were 0.9 eV from measured absorption, photoemission and detrapping energies (root mean square), which misses our bar of 0.6, though an absorption also has the attraction that these leave out. The error in a change was 1.2 eV, against 2.1 for predicting none. HSE06's thermodynamic levels in two silicate glasses failed against redox potentials in melts: under 80% of pairs were in order, and changes were worse than predicting none. A melt compensates each charge and these cells don't, and the errors follow the defect's charge, by about 1 eV for each unit.", "definitions": "A level is the Fermi level at which two relaxed charges are equal in energy, whatever barrier lies between them. A vertical level keeps the atoms of its first charge, and has no attraction between electron and hole. Each method's edges are its own highest filled and lowest empty levels of the same cell with nothing added. They can be tail states, and they and the film's own traps can lie on the miscoordinated atoms that a fast quench leaves. U is the level at which a charge gains an electron less that at which it loses one. It is given only at sites where every carrier is on or beside the defect, and the spin on the Be changes in both steps with no bond between anions made or broken, so its mean needn't be the difference of the mean levels. A carrier counts as spread if under about half of it lies in a sphere of 15 atoms' volume. So small a cell can't hold a shallow, hydrogen-like state. A state with no unpaired electron is spin-restricted. Each method has its own state of each charge, which is the lowest that it found, except that one with a spread carrier has to be 0.7 eV lower to count, and one with a carrier trapped elsewhere 0.5 eV. Charges that weren't tried can be lower, as the film itself can trap further carriers. A bond is any contact within 0.45 Å of the covalent radii's sum that no third atom bridges at over 80°. Formation energies have the Fermi level at the method's own valence edge, and exchange atoms with hcp Be and bcc Ta. They leave out what the glass itself gained, where undoing the defect shows a gain. If the Be held all the change, its formal valence would be the charge plus 5. An atom's spin or share is that in its Voronoi cell.", "charges_tried": ["−1", "−2", "−3"], "site": "3 of 6", "place_angstrom": [1.64, 8.18, 2.1], "bonds_of_the_Ta_that_was_there_in_r2scan": "O at 1.89, O at 1.92, O at 1.99, O at 2.02, O at 2.04, O at 2.14 Å", "the_host_cells_atoms_by_number_of_bonds_in_r2scan": {"O": {"2": 53, "3": 22}, "Ta": {"5": 11, "6": 16, "7": 3}}, "structure_before_relaxing_made_from_the_r2scan_host": {"lattice_angstrom": [[11.624, -0.407, 0.183], [-0.397, 11.579, -0.076], [0.184, -0.077, 10.814]], "positions_angstrom": {"O1": [2.91, 5.74, 5.23], "O2": [9.47, 3.87, 9.41], "O3": [9.46, 6.57, 5.04], "O4": [4.05, 11.35, 11.11], "O5": [1.87, 8.79, 4.01], "O6": [4.8, 4.68, 3.79], "O7": [8.58, 9.22, 6.25], "O8": [9.9, 10.97, 2.96], "O9": [0.18, 5.49, 5.6], "O10": [2.19, 9.93, 1.69], "O11": [-0.23, 8.32, 6.18], "O12": [9.39, 3.57, 1.46], "O13": [-0.16, 4.14, 3.32], "O14": [2.23, 11.22, 5.72], "O15": [3.24, 1.93, 1.43], "O16": [4.48, 6.99, 6.96], "O17": [4.44, 8.81, 9.88], "O18": [5.48, 8.97, 5.09], "O19": [1.56, 3.87, 1.14], "O20": [4.92, 6.21, 9.63], "O21": [5.24, 0.93, 8.6], "O22": [9.74, 9.31, 0.92], "O23": [8.48, 1.84, 3.33], "O24": [10.16, 2.31, 7.24], "O25": [7.59, 8.34, 3.46], "O26": [4.18, 1.59, 3.75], "O27": [10.09, -0.37, 7.92], "O28": [4.41, 3.44, 9.27], "O29": [1.49, 6.33, 2.96], "O30": [11.2, 1.51, 1.53], "O31": [-0.09, 6.08, 8.19], "O32": [5.13, 4.33, 6.66], "O33": [-0.27, 8.4, 2.58], "O34": [5.94, 2.55, 2.35], "O35": [7.23, 10.84, 2.43], "O36": [6.73, 3.68, 8.77], "O37": [1.76, 13.21, -1.05], "O38": [2.32, 7.27, 9.05], "O39": [6.88, 7.98, 7.79], "O40": [6.9, 8.16, 10.64], "O41": [7.65, 4.67, 3.51], "O42": [7.25, 4.02, 0.59], "O43": [9.58, 0.05, 10.85], "O44": [4.47, 10.83, 3.06], "O45": [11.07, 4.9, 0.4], "O46": [9.02, 6.4, 2.07], "O47": [0.69, 7.58, 11.17], "O48": [9.08, 4.74, 6.98], "O49": [2.39, 8.75, 6.8], "O50": [6.99, 10.84, 4.9], "O51": [8.37, 1.56, 9.04], "O52": [4.29, 4.05, 0.85], "O53": [3.9, 2.04, 6.41], "O54": [9.53, 7.35, 7.84], "O55": [-0.35, 10.74, 5.89], "O56": [5.95, 5.96, 11.87], "O57": [0.88, 0.93, 7.91], "O58": [3.18, -1.08, 8.9], "O59": [7.08, 11.04, 7.51], "O60": [3.07, 7.34, 1.13], "O61": [5.25, 8.53, 2.11], "O62": [0.72, -0.31, 0.19], "O63": [7.61, 5.75, 9.79], "O64": [0.04, 9.92, 8.49], "O65": [0.96, 2.04, 5.49], "O66": [4.92, 9.73, 7.63], "O67": [6.52, 6.42, 5.03], "O68": [2.02, 0.41, 3.39], "O69": [6.92, -0.78, 10.13], "O70": [1.96, 4.55, 9.61], "O71": [7.03, 2.34, 6.74], "O72": [9.84, 0.5, 5.37], "O73": [8.9, 9.35, 9.11], "O74": [9.72, 6.78, 10.38], "O75": [2.49, 3.43, 3.85], "Ta76": [10.29, 7.63, 1.27], "Ta77": [10.3, 11.22, 1.13], "Ta78": [0.98, 6.12, 9.67], "Ta79": [8.75, 0.09, 3.91], "Ta80": [5.81, 4.73, 10.26], "Ta81": [4.82, 5.68, 5.52], "Ta82": [10.14, 9.24, 7.38], "Ta83": [10.43, 6.03, 6.7], "Ta84": [1.26, 9.54, 5.57], "Ta85": [11.37, 3.35, 1.74], "Ta86": [1.44, 5.05, 4.26], "Ta87": [9.15, 4.9, 10.83], "Ta88": [5.32, 2.56, 7.62], "Ta89": [5.12, -0.74, 9.55], "Ta90": [2.95, 3.08, 10.59], "Ta91": [7.98, 7.63, 9.27], "Ta92": [4.91, 7.6, 0.51], "Ta93": [6.03, 9.7, 3.36], "Ta94": [8.53, -0.27, 9.2], "Ta95": [7.65, 3.27, 2.39], "Ta96": [1.54, -0.26, 9.19], "Ta97": [6.67, 9.5, 6.53], "Ta98": [4.18, 3.25, 2.73], "Ta99": [2.67, 1.37, 5.02], "Ta100": [3.47, 0.06, 2.2], "Ta101": [11.16, 0.83, 6.7], "Ta102": [8.04, 6.6, 3.88], "Ta103": [8.47, 3.08, 7.84], "Ta104": [3.69, 8.22, 8.07], "Be105": [1.64, 8.18, 2.1]}}, "gap_in_hse06_ev": 4.79, "gap_in_r2scan_ev": 3.71, "levels": [{"charges": "−1/−2", "above_valence_edge_in_hse06_ev": 3.18, "below_conduction_edge_in_hse06_ev": 1.61, "above_valence_edge_in_r2scan_ev": 2.29, "notes_on_hse06": ["Here the spin changes on the atoms beside the Be, and hardly on the Be itself."]}, {"charges": "−2/−3", "above_valence_edge_in_hse06_ev": 1.52, "below_conduction_edge_in_hse06_ev": 3.27, "above_valence_edge_in_r2scan_ev": 0.7, "notes_on_hse06": ["Here the spin changes on the atoms beside the Be, and hardly on the Be itself."]}, {"charges": "−1/−3", "above_valence_edge_in_hse06_ev": 2.35, "below_conduction_edge_in_hse06_ev": 2.44, "above_valence_edge_in_r2scan_ev": 1.5}], "vertical_levels": [{"from_charge": "−2", "to_charge": "−3", "above_valence_edge_in_hse06_ev": 3.91, "below_conduction_edge_in_hse06_ev": 0.89}], "states_in_hse06": [{"charge": "−1", "unpaired_electrons": 0, "carriers": "on or beside the defect", "lowest_of_the_charges_tried_at_fermi_levels": "below 2.35 eV", "formation_energy_in_r2scan_ev": 7.77, "correction_included_in_hse06_ev": 0.3, "bonds_of_the_added_Be": "O at 1.51, O at 1.53, O at 1.56 Å", "new_bonds_between_anions": ["O29–O60 at 1.42 Å"], "other_minima": [{"uncorrected_energy_over_this_in_hse06_ev": 0.45, "unpaired_electrons": 0, "carriers": "some trapped elsewhere in the film"}], "unpaired_electrons_tried_in_either_method": [0, 2], "starts": {"HSE06": 2, "r²SCAN": 22}, "largest_force_ev_per_angstrom": 0.037, "relaxed_positions_of_atoms_that_moved_over_0.15_angstrom": {"O1": [2.83, 6.07, 4.79], "O4": [4.2, 11.49, 10.99], "O5": [1.54, 9.08, 4.07], "O6": [4.87, 5.03, 3.53], "O8": [9.91, 10.78, 3.14], "O9": [0.19, 5.91, 5.16], "O10": [2.35, 10.09, 1.73], "O12": [9.21, 3.49, 1.48], "O13": [0.06, 4.41, 3.05], "O14": [2.13, 11.23, 5.98], "O19": [1.0, 3.09, 0.54], "O20": [4.87, 6.31, 9.52], "O21": [5.38, 1.0, 8.53], "O22": [10.37, 9.05, 1.35], "O23": [8.21, 1.78, 3.29], "O24": [10.21, 2.28, 7.41], "O25": [7.47, 8.23, 3.31], "O26": [3.24, 2.92, 4.16], "O28": [4.4, 3.49, 9.09], "O29": [2.64, 7.46, 2.49], "O30": [10.76, 1.35, 1.93], "O31": [-0.06, 5.9, 7.98], "O32": [4.95, 4.28, 6.38], "O33": [0.09, 7.12, 2.59], "O34": [5.64, 2.63, 2.52], "O35": [7.38, 10.78, 2.4], "O37": [2.14, 13.08, -1.27], "O38": [2.34, 7.09, 8.86], "O42": [7.08, 4.0, 0.59], "O43": [9.61, -0.29, 10.92], "O44": [4.73, 11.15, 2.99], "O46": [9.02, 6.23, 2.07], "O47": [0.58, 7.5, 10.7], "O48": [9.2, 4.65, 6.88], "O52": [4.23, 4.06, 0.61], "O53": [4.09, 1.83, 6.41], "O57": [0.8, 0.99, 8.05], "O61": [5.11, 8.71, 2.02], "O62": [0.7, -0.07, 0.2], "O68": [2.58, 0.52, 3.57], "O72": [9.87, 0.73, 5.34], "O74": [9.59, 6.78, 10.52], "O75": [2.4, 4.84, 2.41], "Ta76": [10.62, 7.24, 1.31], "Ta77": [10.31, 11.06, 1.29], "Ta78": [0.96, 6.03, 9.51], "Ta80": [5.73, 4.78, 10.14], "Ta81": [4.7, 5.75, 5.34], "Ta83": [10.5, 6.03, 6.57], "Ta84": [1.21, 9.61, 5.76], "Ta85": [11.16, 3.21, 1.69], "Ta86": [1.36, 5.95, 3.53], "Ta87": [9.01, 4.92, 10.93], "Ta89": [5.12, -0.66, 9.37], "Ta95": [7.39, 3.21, 2.39], "Ta98": [3.94, 3.69, 2.63], "Ta99": [2.67, 1.39, 5.22], "Ta100": [3.67, 0.07, 2.03], "Be105": [2.15, 8.93, 2.67]}}, {"charge": "−2", "unpaired_electrons": 1, "carriers": "on or beside the defect", "formation_energy_in_r2scan_ev": 10.06, "correction_included_in_hse06_ev": 0.78, "bonds_of_the_added_Be": "O at 1.60, O at 1.62, O at 1.69, O at 1.78 Å", "atoms_with_most_spin": [{"atom": "O10", "spin": 0.89, "from_the_added_atom_angstrom": 2.8, "bonds": "Ta at 1.91 Å"}], "other_minima": [{"uncorrected_energy_over_this_in_hse06_ev": -0.25, "unpaired_electrons": 1, "carriers": "some trapped elsewhere in the film"}, {"uncorrected_energy_over_this_in_hse06_ev": 0.18, "unpaired_electrons": 1}, {"uncorrected_energy_over_this_in_hse06_ev": 0.4, "unpaired_electrons": 1}], "unpaired_electrons_tried_in_either_method": [1], "starts": {"HSE06": 5, "r²SCAN": 21}, "largest_force_ev_per_angstrom": 0.038, "relaxed_positions_of_atoms_that_moved_over_0.15_angstrom": {"O1": [2.93, 5.18, 5.64], "O4": [4.07, 11.2, 11.17], "O10": [2.08, 10.22, 1.72], "O16": [4.56, 6.93, 6.82], "O17": [4.21, 8.77, 9.89], "O22": [10.17, 9.21, 1.2], "O29": [1.95, 6.17, 3.33], "O31": [-0.22, 5.94, 8.08], "O32": [5.43, 4.25, 6.57], "O33": [0.27, 7.71, 2.28], "O38": [2.36, 6.97, 8.77], "O40": [6.73, 8.18, 10.54], "O42": [7.17, 4.15, 0.64], "O43": [9.56, -0.18, 10.92], "O47": [0.47, 7.67, 10.43], "O51": [8.47, 1.54, 9.16], "O56": [5.76, 6.01, 11.83], "O58": [3.19, -0.91, 8.84], "O60": [2.97, 7.51, 1.43], "O62": [0.7, -0.16, 0.12], "O67": [6.45, 6.38, 4.83], "O70": [1.82, 4.41, 9.58], "O71": [7.1, 2.24, 6.88], "O74": [9.5, 6.84, 10.43], "O75": [2.47, 3.26, 3.82], "Ta76": [10.64, 7.43, 1.21], "Ta78": [0.89, 6.07, 9.49], "Ta86": [1.49, 4.88, 4.43], "Ta87": [9.04, 5.0, 10.89], "Ta92": [4.6, 7.65, 0.6], "Ta104": [3.76, 8.04, 8.03], "Be105": [1.82, 7.64, 2.66]}}, {"charge": "−3", "unpaired_electrons": 0, "lowest_of_the_charges_tried_at_fermi_levels": "above 2.35 eV", "formation_energy_in_r2scan_ev": 10.76, "correction_included_in_hse06_ev": 1.27, "bonds_of_the_added_Be": "O at 1.59, O at 1.59, O at 1.66, O at 1.66 Å", "other_minima": [{"uncorrected_energy_over_this_in_hse06_ev": 0.08, "unpaired_electrons": 0}, {"uncorrected_energy_over_this_in_hse06_ev": 0.29, "unpaired_electrons": 0}], "unpaired_electrons_tried_in_either_method": [0], "starts": {"HSE06": 3, "r²SCAN": 14}, "largest_force_ev_per_angstrom": 0.033, "relaxed_positions_of_atoms_that_moved_over_0.15_angstrom": {"O1": [3.03, 5.72, 5.14], "O5": [1.64, 9.13, 4.33], "O6": [4.99, 4.75, 3.62], "O8": [9.74, 10.78, 2.95], "O9": [0.25, 5.78, 5.48], "O10": [2.15, 9.77, 1.92], "O11": [-0.22, 8.35, 6.39], "O13": [-0.09, 4.58, 3.13], "O14": [2.31, 11.23, 6.07], "O16": [4.7, 6.86, 6.81], "O19": [1.24, 3.31, 0.85], "O20": [4.97, 6.32, 9.42], "O22": [9.94, 9.33, 0.78], "O26": [4.07, 2.13, 4.18], "O29": [1.67, 7.0, 3.02], "O30": [10.88, 1.47, 1.92], "O32": [5.24, 4.17, 6.45], "O33": [-0.2, 8.56, 2.55], "O37": [2.07, 13.17, -1.2], "O38": [2.42, 7.07, 8.83], "O46": [9.19, 6.4, 2.1], "O47": [0.54, 7.56, 10.8], "O49": [2.63, 8.61, 6.91], "O53": [3.81, 2.02, 6.71], "O57": [0.77, 1.08, 8.02], "O58": [3.16, -0.93, 8.91], "O60": [3.02, 6.83, 0.67], "O61": [4.99, 8.51, 2.18], "O62": [0.74, -0.02, 0.23], "O68": [2.27, 0.45, 3.59], "O74": [9.56, 6.81, 10.45], "O75": [2.47, 4.13, 3.11], "Ta76": [10.51, 7.65, 1.27], "Ta81": [4.95, 5.57, 5.36], "Ta84": [1.32, 9.56, 5.99], "Ta86": [1.52, 5.55, 4.02], "Ta92": [4.62, 7.55, 0.55], "Ta99": [2.71, 1.28, 5.27], "Ta100": [3.4, -0.23, 2.18], "Ta104": [3.97, 7.92, 8.1], "Be105": [1.37, 8.63, 2.85]}}]}